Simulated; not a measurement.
{"formula": "TiAl2", "space_group": "Cmmm", "property": "shifts of the vibrations at Γ with pressure", "method": {"name": "harmonic modes at Γ, from force constants by perturbation theory in r²SCAN, in cells with 2% less and more volume, with the shape and atoms relaxed", "program": "The DFT code, with our own scripts for the modes and their slopes", "known_error": "In our only test on a metal, Sb, the slope was nearly twice the measured one, while in 14 insulators without moments, half of 62 measured slopes, all under 10 cm⁻¹ per GPa, were met within 0.4."}, "notes": ["A Grüneisen parameter is −d ln ν/d ln V, and a slope is that times the frequency over the bulk modulus, both at zero pressure and 0 K.", "In our tests, two codes' Grüneisen parameters differed by up to 0.15 for lines above 170 cm⁻¹, and mostly by up to 0.4 for those from 90 to 150, and none under 90 was compared.", "The k-points can move a metal's low modes far: in our tests a denser mesh raised one by half in one metal, and made a large imaginary one real in another."], "caution": "Some of these results are doubtful; see the notes after them.", "values": {"highest_mode_slope_cm-1_per_GPa": 4.9, "highest_mode_gruneisen_parameter": 1.59, "least_gruneisen_parameter_of_modes_from_50_cm-1": 1.34, "modes": [{"frequency_cm-1": 226, "symmetry": "B1g", "allowed_in": "Raman", "gruneisen_parameter": 1.43, "slope_cm-1_per_GPa": 2.8, "kinetic_energy_and_motion": "Ti 82%, Al 18%"}, {"frequency_cm-1": 242, "symmetry": "B3g", "allowed_in": "Raman", "gruneisen_parameter": 1.34, "slope_cm-1_per_GPa": 2.8, "kinetic_energy_and_motion": "Al 55%, Ti 45%"}, {"frequency_cm-1": 259, "symmetry": "Ag", "allowed_in": "Raman", "gruneisen_parameter": 1.46, "slope_cm-1_per_GPa": 3.2, "kinetic_energy_and_motion": "Ti 83%, Al 17%"}, {"frequency_cm-1": 315, "symmetry": "Ag", "allowed_in": "Raman", "gruneisen_parameter": 1.54, "slope_cm-1_per_GPa": 4.1, "kinetic_energy_and_motion": "Al 83%, Ti 17%"}, {"frequency_cm-1": 316, "symmetry": "B1u", "allowed_in": "infrared", "gruneisen_parameter": 1.51, "slope_cm-1_per_GPa": 4.0, "kinetic_energy_and_motion": "Al 76%, Ti 24%"}, {"frequency_cm-1": 326, "symmetry": "B3g", "allowed_in": "Raman", "gruneisen_parameter": 1.49, "slope_cm-1_per_GPa": 4.1, "kinetic_energy_and_motion": "Ti 55%, Al 45%"}, {"frequency_cm-1": 337, "symmetry": "B2u", "allowed_in": "infrared", "gruneisen_parameter": 1.54, "slope_cm-1_per_GPa": 4.4, "kinetic_energy_and_motion": "Al 76%, Ti 24%"}, {"frequency_cm-1": 344, "symmetry": "B1g", "allowed_in": "Raman", "gruneisen_parameter": 1.54, "slope_cm-1_per_GPa": 4.5, "kinetic_energy_and_motion": "Al 82%, Ti 18%"}, {"frequency_cm-1": 360, "symmetry": "B3u", "allowed_in": "infrared", "gruneisen_parameter": 1.59, "slope_cm-1_per_GPa": 4.9, "kinetic_energy_and_motion": "Al 82%, Ti 18%"}, {"frequency_cm-1": 362, "symmetry": "B1u", "allowed_in": "infrared", "gruneisen_parameter": 1.59, "slope_cm-1_per_GPa": 4.9, "kinetic_energy_and_motion": "Al 81%, Ti 19%"}], "other_modes_as_cm-1_and_gruneisen_parameter": [[244, 1.51], [251, 1.46], [265, 1.49], [290, 1.51], [300, 1.36]], "bulk_modulus_GPa": 118, "percent_change_of_axes_for_1_percent_of_volume": {"a": 0.33, "b": 0.32, "c": 0.35}}, "structure": {"cell": {"a": 3.915, "b": 12.065, "c": 3.992}, "sites": [["Ti", "4i", 0, 0.3436, 0], ["Al", "2a", 0, 0, 0], ["Al", "2c", 0.5, 0, 0.5], ["Al", "4j", 0, 0.1725, 0.5]], "relaxed_in": "r²SCAN", "starting_structure": "a measured one from the Crystallography Open Database"}, "ground_state": {"method": "r²SCAN", "program": "dft", "energy_above_hull_meV_per_atom": 0, "magnetic_order": "none"}, "notes_on_the_results": {"notes": ["If it's really a metal, free electrons largely hide the infrared lines.", "A separate calculation of its harmonic spectrum, by frozen waves, found no imaginary mode at its own wavevectors."]}, "run_times": {"this_property": ["r²SCAN relaxation in a fixed cell, 6 runs (6 atoms, 972 k-points): from 6 s to 17 s (both of those: 3 steps) on 16 vCPUs, summing to 52 s.", "r²SCAN DFPT Γ-point phonons with their ground state, 3 runs (6 atoms, 972 k-points): 2.2 to 3.8 min each on 16 vCPUs, summing to 9.4 min.", "Together these used 2.7 vCPU-hours."]}}